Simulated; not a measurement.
{"formula": "NaEu(SeO4)2", "space_group": "P-1", "property": "effective masses", "method": {"name": "r²SCAN without spin–orbit coupling or phonons, as the bare bands' conductivity masses, averaged over each edge's carriers at 300 K", "program": "The DFT code and BoltzTraP2 26.3.1"}, "notes": ["A carrier's mass is the harmonic mean over directions.", "The distance to the next band is the least at one k-point, among the states within 0.1 eV of the edge.", "A density-of-states mass is that of one band with both spins which would hold as many carriers.", "Spin–orbit coupling on its heavy atoms can change the masses markedly.", "The moments are held in their order, which a real crystal may have lost at 300 K. Another order, even of nearly the same energy, can halve or double a heavy mass.", "Coordinates of k are in the reciprocal axes of the conventional cell.", "The remaining notes are on the crystal's structure and ground state.", "r²SCAN puts Eu's filled 4f levels too high, which narrows the gap of a compound of divalent Eu or closes it, and its volume can be 5% too small. It also binds trivalent Eu too weakly, by about 0.6 eV for each Eu atom beyond its usual error, in our test against measurement.", "Beside the open 4f shell of trivalent Ce, Eu or Yb, the gap in r²SCAN usually opens at the 4f levels, and was 4 to 8 times too narrow in our tests on five oxides.", "r²SCAN can choose the wrong magnetic order, or give one to a crystal that really has none."], "caution": "Some of these results are doubtful; see the notes after them.", "structure": {"cell": {"a": 6.713, "b": 7.005, "c": 7.23, "alpha": 79.86, "beta": 83.03, "gamma": 89.73}, "sites": [["Na", "2i", 0.0729, 0.1899, 0.2443], ["Eu", "2i", 0.3394, 0.6894, 0.3199], ["Se", "2i", 0.1278, 0.3073, 0.7223], ["Se", "2i", 0.4342, 0.7819, 0.7943], ["O", "2i", 0.0056, 0.854, 0.3554], ["O", "2i", 0.0359, 0.5158, 0.2769], ["O", "2i", 0.2145, 0.2278, 0.92], ["O", "2i", 0.282, 0.7803, 0.632], ["O", "2i", 0.294, 0.7878, -0.0047], ["O", "2i", 0.3283, 0.3805, 0.5661], ["O", "2i", 0.4259, 0.4102, 0.1875], ["O", "2i", 0.4145, 0.0276, 0.2671]], "relaxed_in": "r²SCAN", "starting_structure": "a guess, made by putting other elements into another crystal's structure, and relaxing or resizing it with learned potentials"}, "values": {"electron_mass_mₑ": 33, "electron_masses_by_direction_mₑ": {"at 16° from [101]": 24, "at 16° from [10−1]": 38, "at 19° from the normal to the ac plane": 44}, "electron_density_of_states_mass_mₑ": 13, "effective_density_of_conduction_states_at_300_K_per_cm3": 1.2e+21, "conduction_bottom_at": "near k = (−0.42, 0.43, 0.49)", "distance_to_the_next_conduction_band_of_its_spin_eV": 0.0, "distance_to_the_conduction_bottom_of_the_other_spin_eV": 3.93, "hole_mass_mₑ": 11, "hole_masses_by_direction_mₑ": {"at 10° from c": 5.8, "at 20° from [110]": 14, "at 13° from [1−10]": 28}, "hole_density_of_states_mass_mₑ": 9.8, "effective_density_of_valence_states_at_300_K_per_cm3": 7.7e+20, "valence_top_at": "near k = (0.02, 0.26, 0.03)", "distance_to_the_next_valence_band_of_its_spin_eV": 0.0, "distance_to_the_valence_top_of_the_other_spin_eV": 0.06}, "ground_state": {"method": "r²SCAN", "program": "dft", "energy_above_hull_meV_per_atom": 0, "magnetic_order": "ferromagnetic", "kind_of_order_is_decided_in_this_method": false}, "notes_on_the_results": {"notes": ["HSE06 puts the valence top at zone-boundary point k = (0.5, −0.5, 0), so the holes' masses may differ from these.", "The gap of these bands, 0.49 eV, is well under HSE06's, 2.93, so their edges may be other states than the real ones, or have other shapes.", "The remaining notes are on the crystal's structure and ground state.", "Its Eu has a moment of about 6 μB, which marks it as trivalent, or nearly so. The real trivalent ion has no moment in its ground state, since its orbital moment, which is left out here, cancels its spin. r²SCAN also puts its one empty majority-spin 4f level at or just above the Fermi level, which closes any real gap or makes it far too narrow.", "The magnetic order is undecided, since the lowest states are too close to rank with confidence."], "on_the_method": {"known_error": "We have no test on magnets or on bands as narrow as its electrons' and holes', whose masses depend strongly on the functional, and whose real carriers often hop as small polarons."}}, "run_times": {"this_property": ["r²SCAN single point with band energies, 6 runs (24 atoms, 120 k-points, spin-polarised): from 19 s (bands at 2 k-points) to 2.3 min (bands at 320 k-points) on 16 vCPUs, summing to 8.0 min.", "BoltzTraP2, band interpolation and Boltzmann transport (24 atoms, 16 bands, 397 irreducible k-points): 13 s on 4 vCPUs (AMD EPYC).", "Together these used 2.1 vCPU-hours."]}}